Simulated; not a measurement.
{"formula": "Ta", "space_group": "Im-3m", "property": "relaxed structure and ground state", "method": {"name": "PBE+D3", "program": "dft", "in_general": "The crystal is relaxed with density functional theory in a plane-wave PAW code, using PBE+D3, with spin. That is PBE, a GGA functional, with the D3(BJ) correction for dispersion forces. DFT starts from a learned potential's guess (PET-MAD or PET-OMat) where that lies near the starting structure, and from the starting structure too where the guess goes far. A few collinear magnetic orders are tried wherever a moment survives, and the relaxation keeps the starting symmetry unless such an order lowers it. All this is at 0 K, for perfectly ordered crystals, without zero-point energy, spin–orbit coupling or a Hubbard U."}, "structure": {"cell": {"a": 3.286}, "sites": [["Ta", "2a", 0, 0, 0]], "relaxed_in": "PBE+D3", "starting_structure": "a measured one from the Crystallography Open Database", "before_relaxation": {"space_group": "Im-3m", "cell": {"a": 3.303}, "sites": [["Ta", "2a", 0, 0, 0]]}}, "values": {"volume_Å3_per_atom": 17.75, "density_g_per_cm3": 16.93, "formation_energy_eV_per_atom": 0.0, "band_gap_eV": 0.0, "magnetic_order": "none"}, "measured": ["Measured at an unlisted temperature: a = 3.303 Å (Mueller, Scripta Metallurgica, 1977; COD 1541266). The relaxed volume is 1.5% smaller."], "notes_on_the_results": {"notes": ["Relaxed Ta: space group Im-3m, 1 atom in the primitive cell, 17.75 Å³ per atom, 16.93 g/cm³", "Neighbours: Ta has 14 Ta (8 at 2.85 and 6 at 3.29 Å).", "Formation energy: 0.000 eV per atom, from bcc Ta (space group Im-3m).", "Magnetism: no moments. No lower state came from starting with parallel or opposed spins.", "Band gap (PBE+D3): none, so it is a metal. The density of states at the Fermi level, averaged over about 0.1 eV, is 1.28 per eV per atom."]}, "run_times": {"this_calculation": ["PBE+D3 single point, 7 runs: from 1 s (1 atom, 8×8×8 k-mesh, spin-polarised) to 3 s (2 atoms, 2,048 k-points, spin-polarised, light settings) on 4 vCPUs (AMD EPYC), summing to 9 s.", "PBE+D3 relaxation, 2 runs (1 atom): 2 s (17×17×17 k-mesh, 5 steps) and 4 s (23×23×23 k-mesh, 4 steps) on 4 vCPUs (AMD EPYC).", "PBE+D3 single point with band energies (1 atom, 14×14×14 k-mesh, bands at 376 k-points): 1 s on 4 vCPUs (AMD EPYC).", "s-dftd3, D3 dispersion energies at several volumes (1 atom): 1 s on 4 vCPUs (AMD EPYC).", "Together these used 68 vCPU-seconds."]}}